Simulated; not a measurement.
{"formula": "Ru2VGe", "space_group": "P4/mmm", "property": "Bader charges", "method": {"name": "r²SCAN, with Bader's analysis of the density", "program": "our DFT code", "known_error": "In our tests on over 100 crystals, our DFT code's and VASP's mean charges of an element differed by 0.01 e in the median, and by about 0.3 e at most, in perchlorates, where our DFT code's match a calculation with all the electrons."}, "notes": ["A Bader charge is not an oxidation state: in a salt it's usually smaller, and in an alloy it also counts how the atoms share the space.", "Our own script averages the atoms' charges, and gives any maximum of the density on a bond between two like atoms of a non-metal or metalloid to those atoms.", "Electrons between the atoms, as in an electride, count as an atom's unless the density has a maximum there.", "The remaining notes are on the crystal's structure and ground state.", "r²SCAN can give a metal moments that are too large, or that the real one lacks, and can choose the wrong order."], "values": {"mean_charges_e": {"Ru": -0.71, "V": 1.18, "Ge": 0.24}, "mean_basin_volumes_Å3": {"Ru": 16.1, "V": 9.1, "Ge": 12.4}}, "structure": {"cell": {"a": 4.217, "c": 3.021}, "sites": [["Ru", "2e", 0, 0.5, 0.5], ["V", "1a", 0, 0, 0], ["Ge", "1c", 0.5, 0.5, 0]], "relaxed_in": "r²SCAN", "starting_structure": "a calculated one from the Open Quantum Materials Database"}, "ground_state": {"method": "r²SCAN", "program": "our DFT code", "energy_above_hull_meV_per_atom": 77, "magnetic_order": "antiferromagnetic"}, "notes_on_the_results": {"notes": ["The remaining notes are on the crystal's structure and ground state.", "The crystal lies 77 meV per atom above another structure of this formula, one from the Materials Project in space group Fm-3m."]}, "run_times": {"this_property": ["Our DFT code, r²SCAN single point with Bader charges (8 atoms, 1,920 k-points, spin-polarised): 57 s on 16 vCPUs (Intel Xeon)."]}}